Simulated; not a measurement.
{"formula": "Eu(SCN)2", "space_group": "C2/c", "property": "orbital make-up of the electronic states", "method": {"name": "r²SCAN, with Löwdin's projections of the states", "program": "our DFT code", "known_error": "In our tests on 61 crystals, our DFT code and VASP agreed within 0.05 eV on a centre and 1 point on a share nine times in ten, but another choice of orbitals often changes a share by 10 to 60% of itself, and typically moves a centre by 0.1 eV, or by 0.3 for an early metal's d and 0.7 for a metal's p."}, "notes": ["Our DFT code projects the states on free atoms' orbitals, made orthogonal by Löwdin's method, and our own script averages over energy, so counts and shares are approximate.", "A shell's centre is the mean energy of the middle 80% of its filled states, over all its element's atoms, and its marks are the means around their 10% and 90% points. Its count includes its share of the bonds, so a formally empty shell has one too.", "What a shell has below the lowest energy that is counted, as in the 2s bands of N, O and F, is left out, so its count can be short.", "Energies are from the valence-band top, and states are counted down to −12 eV. A shell may have gaps between its marks, so its centre is a mean and needn't be a level. Weight in a distant band can pull a mark far out, and the centre too.", "The shares of the highest filled and the lowest empty state are means over any states that are degenerate with them. Those within 0.3 eV can differ, since a flatter band nearby can outweigh that state.", "The rest of the states lies in shells that aren't named, such as most elements' outer s, or in no orbital, as between the atoms. Most metals' empty p shells aren't projected on, so their neighbours' counts and shares take in part of that weight.", "The d shell of Eu is wide enough to take in part of the neighbours' states, so its weight in the filled states can be too high.", "These states are calculated without spin–orbit coupling, which would split Eu 4f.", "The remaining notes are on the crystal's structure and ground state.", "r²SCAN can make the volume of a compound of divalent Eu 5% too small.", "r²SCAN puts europium's filled 4f states too high, so the real gap may be much wider than r²SCAN's.", "r²SCAN can choose the wrong magnetic order, or give one to a crystal that really has none."], "values": {"filled_shells": {"Eu 5d": {"electrons_per_atom": 0.9, "centre_eV": -6.19, "lower_mark_eV": -9.2, "upper_mark_eV": -3.3}, "Eu 4f": {"electrons_per_atom": 6.9, "centre_eV": -0.13, "lower_mark_eV": -0.2, "upper_mark_eV": -0.1}, "C 2p": {"electrons_per_atom": 2.1, "centre_eV": -7.01, "lower_mark_eV": -8.2, "upper_mark_eV": -6.2}, "N 2p": {"electrons_per_atom": 3.6, "centre_eV": -6.36, "lower_mark_eV": -8.2, "upper_mark_eV": -3.5}, "S 3p": {"electrons_per_atom": 4.2, "centre_eV": -5.03, "lower_mark_eV": -9.1, "upper_mark_eV": -3.3}}, "shares_within_0.3_eV_of_the_valence_band_top_percent": {"Eu 4f": 98, "C 2p": 1}, "shares_within_0.3_eV_of_the_conduction_band_bottom_percent": {"Eu 5d": 39, "C 2p": 31, "N 2p": 16, "S 3p": 4, "Eu 4f": 2, "the rest": 8}, "shares_of_the_highest_filled_state_percent": {"Eu 4f": 97, "S 3p": 1, "N 2p": 1, "Eu 5d": 1, "the rest": 1}, "shares_of_the_lowest_empty_state_percent": {"Eu 5d": 37, "C 2p": 30, "N 2p": 17, "Eu 4f": 3, "S 3p": 2, "the rest": 10}, "other_spins_edge_below_the_valence_band_top_eV": 2.99, "other_spins_edge_above_the_conduction_band_bottom_eV": 0.25, "top_and_bottom_have_opposite_spins": false}, "structure": {"cell": {"a": 9.819, "b": 6.549, "c": 8.029, "beta": 90.67}, "sites": [["Eu", "4e", 0, 0.0933, 0.25], ["C", "8f", 0.1178, 0.361, 0.8963], ["N", "8f", 0.0579, 0.2183, 0.9477], ["S", "8f", 0.2021, 0.4467, 0.3228]], "relaxed_in": "r²SCAN", "starting_structure": "a measured one from the Crystallography Open Database"}, "ground_state": {"method": "r²SCAN", "program": "our DFT code", "energy_above_hull_meV_per_atom": 199, "magnetic_order": "ferromagnetic"}, "run_times": {"this_property": ["Our DFT code, r²SCAN single point with density of states (14 atoms, 144 k-points, 700-point k-mesh for the density of states, spin-polarised): 54 s on 16 vCPUs (AMD EPYC)."]}}